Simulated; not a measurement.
{"formula": "NaTl2GaF6", "space_group": "Fm-3m", "property": "Bader charges", "method": {"name": "r²SCAN, with Bader's analysis of the density", "program": "our DFT code", "known_error": "In our tests on over 100 crystals, our DFT code's and VASP's mean charges of an element differed by 0.01 e in the median, and by about 0.3 e at most, in perchlorates, where our DFT code's match a calculation with all the electrons."}, "notes": ["A Bader charge is not an oxidation state: in a salt it's usually smaller, and in an alloy it also counts how the atoms share the space.", "Our own script averages the atoms' charges, and gives any maximum of the density on a bond between two like atoms of a non-metal or metalloid to those atoms.", "The values leave out spin–orbit coupling.", "The remaining notes are on the crystal's structure and ground state.", "Without spin–orbit coupling, the gap in r²SCAN of a halide of Tl or Pb is typically about 10% too narrow.", "With spin–orbit coupling a gap in r²SCAN is usually too narrow, so it needn't be nearer the real one than the gap without."], "structure": {"cell": {"a": 8.404}, "sites": [["Na", "4a", 0, 0, 0], ["Tl", "8c", 0.25, 0.25, 0.25], ["Ga", "4b", 0.5, 0.5, 0.5], ["F", "24e", 0.2733, 0, 0]], "relaxed_in": "r²SCAN", "starting_structure": "a calculated one from the Materials Project"}, "values": {"mean_charges_e": {"Na": 0.91, "Tl": 0.89, "Ga": 2.18, "F": -0.81}, "mean_basin_volumes_Å3": {"Na": 7.9, "Tl": 25.9, "Ga": 6.4, "F": 13.7}}, "ground_state": {"method": "r²SCAN", "program": "our DFT code", "energy_above_hull_meV_per_atom": 0, "magnetic_order": "none"}, "run_times": {"this_property": ["Our DFT code, r²SCAN single point with Bader charges (10 atoms, 7×7×7 k-mesh): 8 s on 4 vCPUs (Intel Xeon)."]}}